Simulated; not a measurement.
{"title": "Later ligand exchange, on Si(100)-(2×1), with one OH and one H on each dimer, and every OH on the same side of the row: first GaMe₃ binds at O–H and loses Me as CH₄; and in this step the grafted group loses Me as CH₄ to another O–H", "sort": "later ligand exchange", "process": "Steps of this sort occur in a precursor's half-cycle of atomic layer deposition. These molecules and this surface are one of many combinations that were calculated for comparison, and need not be a working process.", "equation": "O–H* + O–GaMe₂* → (O)₂GaMe* + CH₄", "notation": "A star marks what is bound to the surface. The atoms before a grafted atom count the surface's hydrogens that its ligands have taken, and it may be bonded to more. Me is methyl.", "surface": "Si(100)-(2×1), with one OH and one H on each dimer, and every OH on the same side of the row, carrying the product of O–H* + GaMe₃ → O–GaMe₂* + CH₄. Its Ga atom is bonded to one O and one OH of the face's own", "molecules": ["GaMe₃, trimethylgallium (TMGa)", "CH₄, methane"], "series": [{"series": "on several surfaces: first GaMe₃ binds at X–H and loses Me as CH₄; and in this step the grafted group loses Me as CH₄ to another X–H", "what_changes": "the surface", "here": "Si(100)-(2×1), with one OH and one H on each dimer, and every OH on the same side of the row"}, {"series": "on Si(100)-(2×1), with one OH and one H on each dimer, and every OH on the same side of the row: first MMe₃ binds at O–H and loses Me as CH₄; and in this step the grafted group loses Me as CH₄ to another O–H", "what_changes": "the central atom M", "here": "Ga"}, {"series": "on Si(100)-(2×1), with one OH and one H on each dimer, and every OH on the same side of the row: GaMe₃ loses one Me after another, the first as it arrives from the gas", "what_changes": "the number of ligands already lost", "here": 1}], "method": {"slab": "The slab was cut from the bulk crystal, with 7 atomic layers and an H-capped back. The lowest 2 layers and their H are held. The best arrangements from annealing with the learned potential PET-MAD-S were at most 0.01 eV lower in DFT. The cell has r²SCAN+rVV10's own lattice constants. For this record DFT relaxed all but the 32 held atoms of the slab's 92 (GaSi₅₆C₂H₂₉O₄), in a periodic cell of 10.87 by 10.87 Å at 90° (1.18 nm²) that is 27.5 Å high. Any DFT that went into making the slab beforehand, as for its lattice constants, was done in our DFT code, another plane-wave PAW code.", "dft": "Plane-wave PAW DFT in VASP 6.6.1, with a cutoff of 500 eV, a 2×2 mesh of k-points shifted from Γ by 0.5 and 0.5 of a step, Gaussian smearing of 0.01 eV and a dipole correction. Each gas is one molecule in a box, at the same cutoff. The PAW datasets are VASP's C_GW_new, Ga_d, H_GW, O_GW_new and Si, whose projectors are applied in real space on slabs. Structures were converged on r²SCAN+rVV10's own forces, to 0.03 eV/Å unless a doubt says otherwise, by our optimiser, in which a learned potential only chooses the next point. Each energy is then a single point from a fresh start, with its total moment held at a whole number. Where a closed shell on a slab had orbitals that polarise easily, or a narrow gap, a start with opposed moments was tried too, and a triplet if that won, if the gap was narrow or, in r²SCAN+rVV10, if one atom had filled and empty levels close together. A molecule with a small gap was tried at other total moments. Other methods began from r²SCAN+rVV10's moments, and on a slab kept an open shell's total. The lowest state is given, and that search can miss a lower one. The values in HSE06-D3(BJ), rev-vdW-DF2 and RPBE are such single points on r²SCAN+rVV10's structures, and not those methods' own minima or saddles. RPBE has no dispersion term, so can put a state that dispersion binds, as it does a large adsorbed molecule, far too high. Short launches in RPBE start each run, seed its spins, and print the charges of r²SCAN+rVV10's orbitals, which they then hold still. Their energies and forces, of which VASP can warn, aren't used.", "search": "Paths were searched with the potential PET-MAD (PET-MAD-S 1.6, learned from r²SCAN without spin), with D3(BJ) added. From 2 choices of reacting atoms it relaxed 203 poses with the bonds half made, tried to climb from 15 of them to saddles, and drove the bonds from 20 other starts, and found 35 paths, repeats included. A second learned potential made 130 further searches for saddles. The path that is given began as the second potential's proposal. 5 of the lowest paths were then tried in DFT. The record gives one that runs downhill from the gas if there is one, and otherwise the lowest, preferring those without side reactions. Each saddle has a negative curvature in DFT, and was followed down on both sides. A lower path, or another reaction altogether, may exist.", "clusters": "A value “on a cluster” is the slab's in HSE06-D3(BJ), plus the named method's less HSE06-D3(BJ)'s on C2H11GaO2Si, which is cut from each structure around the reacting atoms, with H on its 4 cut bonds. A gas is its own cluster. Those runs are PySCF's, all-electron and scalar-relativistic (X2C), with density fitting and no counterpoise correction. The functionals are in x2c-TZVPPall with added diffuse functions, and the VV10 and rVV10 terms are evaluated on densities that were converged without them. CCSD(T) is on restricted Hartree–Fock orbitals in x2c-TZVPPall, with a frozen core, and without the empty natural orbitals that MP2 and HSE06 hardly fill. MP2 adds those orbitals and the step to x2c-QZVPPall with diffuse functions, without extrapolating. Whatever the cluster leaves out, such as most of a molecule's binding by dispersion, stays the hybrid's. As a test of the cut, the change from r²SCAN+rVV10 to HSE06-D3(BJ) in the barrier differs by 0.00 eV between cluster and slab, or 0% of that value. In six other cases, ωB97M-V's values on a cluster lay a mean 0.07 eV (6%) from its values on the whole slab in our DFT code, mostly binding more, and 0.19 eV (25%) for one adsorption.", "zero_point_terms": "They are harmonic, from the vibrations of 13 atoms at and around the reacting bonds, with all the others held. Each is for r²SCAN+rVV10's own states, and needn't suit a method whose value is between others. DFT's are from central differences of 0.03 Å, which soften the turning of an X–H, so that a free H₂'s or HF's reads up to about 200i cm⁻¹. "}, "known_errors": ["This sort of step missed our check against measurements. Against 4 measured apparent activation energies, of silanes with silica's OH and of water with Al–CH₃, with zero-point terms added, r²SCAN+rVV10 was off by 0.27 eV on average (31% of their mean size), and too low in 2. On the same structures the error was 0.26 eV (30%) in HSE06-D3(BJ), 0.28 eV (33%) in rev-vdW-DF2, 0.48 eV (56%) in RPBE. Of 5 differences over 0.3 eV between those cases, r²SCAN+rVV10 had the right sign in 3, and was off by 0.45 eV (55%) on average. One reference was measured in supercritical CO₂, and one is our slope through two measured rates. No barrier of a metal precursor, or on a nitride, was checked. As a rough test of energies, one molecule's ligand exchanges in r²SCAN+rVV10 released this share of a whole cycle's measured heat, which includes the film's condensation: 72% for Al₂O₃. These checks, and any counts of repeated searches, are from calculations in our DFT code, another code. On our DFT code's structures for 81 cases, VASP's barriers and energies differed from that code's by a mean 0.016 eV in r²SCAN+rVV10 (1.4% of their mean size), by 0.009 eV or less in HSE06-D3(BJ) and RPBE (under 1%), and by 0.031 eV in rev-vdW-DF2 (3%). In the 38 quickest of 64 cases that were repeated whole, r²SCAN+rVV10's values differed by a median 0.013 eV (1%). But three of those searches ended with another path or site, and had values up to fourfold, or 1.5 eV, apart.", "In 97 random steps of this kind, searched with one potential, a second search with twice the tries found a path more than 0.1 eV lower, or one with no barrier, in 16, where barriers averaged 0.9 eV. Three slower ones hadn't ended, and neither search can find a mechanism that wasn't among its routes.", "In our DFT code, a finer k-mesh moved barriers and reaction energies by under 0.01 eV on average (under 1%), and by 0.17 eV at most.", "Energies are electronic ones, extrapolated to no smearing, with no zero-point, thermal or entropy terms and no spin–orbit coupling. They hold for this slab and coverage, and the slab's size wasn't varied for this case."], "reacting_bonds": {"site_and_mechanism": "at an OH bonded to one Ga and one Si, with that group's own hydrogen", "bonds_to_form": ["H74–C85"], "bonds_to_break": ["O73–H74", "Ga84–C85"]}, "outcome": "One saddle was found on the path.", "values": [{"quantity": "barrier", "definition": "The energy of the saddle less that of the surface before the step.", "eV": {"r²SCAN+rVV10": 1.07, "CCSD(T) on a cluster": 1.28, "HSE06-D3(BJ)": 1.13, "rev-vdW-DF2": 1.05, "RPBE": 1.13, "ωB97M-V on a cluster": 1.27}, "agreement": "The slab's 3 methods with dispersion span 0.08 eV, or 7% of r²SCAN+rVV10's value.", "zero_point_term_to_add_eV": {"r²SCAN+rVV10": -0.11}}, {"quantity": "reverse barrier", "definition": "The energy of the saddle less that of the path's end.", "eV": {"r²SCAN+rVV10": 1.39, "CCSD(T) on a cluster": 1.61, "HSE06-D3(BJ)": 1.41, "rev-vdW-DF2": 1.38, "RPBE": 1.54, "ωB97M-V on a cluster": 1.55}, "agreement": "The slab's 3 methods with dispersion span 0.03 eV, or 2% of r²SCAN+rVV10's value.", "zero_point_term_to_add_eV": {"r²SCAN+rVV10": -0.11}}, {"quantity": "reaction energy", "definition": "The energy of the products apart less that of the surface before the step. It's negative where the step releases energy. The surface after was relaxed from this path's end, and may not be in its lowest form.", "eV": {"r²SCAN+rVV10": -0.12, "CCSD(T) on a cluster": -0.15, "HSE06-D3(BJ)": -0.09, "rev-vdW-DF2": -0.18, "RPBE": -0.51, "ωB97M-V on a cluster": -0.09}, "agreement": "The slab's 3 methods with dispersion agree on the sign, and span 0.09 eV, or 75% of r²SCAN+rVV10's value. RPBE, without dispersion, has the same sign as r²SCAN+rVV10.", "zero_point_term_to_add_eV": {"r²SCAN+rVV10": -0.03}}, {"quantity": "reaction energy before anything leaves", "definition": "The energy of the path's end less that of the surface before the step.", "eV": {"r²SCAN+rVV10": -0.32, "CCSD(T) on a cluster": -0.33, "HSE06-D3(BJ)": -0.28, "rev-vdW-DF2": -0.33, "RPBE": -0.41, "ωB97M-V on a cluster": -0.28}, "agreement": "The slab's 3 methods with dispersion agree on the sign, and span 0.05 eV, or 16% of r²SCAN+rVV10's value. RPBE, without dispersion, has the same sign as r²SCAN+rVV10.", "zero_point_term_to_add_eV": {"r²SCAN+rVV10": -0.01}}, {"quantity": "desorption energy of what leaves", "definition": "The energy of the products apart less that of the path's end. It includes the surface's relaxation afterwards, and no barrier to it was searched for.", "eV": {"r²SCAN+rVV10": 0.2, "CCSD(T) on a cluster": 0.19, "HSE06-D3(BJ)": 0.19, "rev-vdW-DF2": 0.15, "RPBE": -0.1, "ωB97M-V on a cluster": 0.19}, "agreement": "The slab's 3 methods with dispersion agree on the sign, and span 0.05 eV, or 25% of r²SCAN+rVV10's value. RPBE, without dispersion, has the opposite sign to r²SCAN+rVV10.", "zero_point_term_to_add_eV": {"r²SCAN+rVV10": -0.02}}], "rate_constants": {"about": "log₁₀ of rates in s⁻¹ over one saddle at one site, by harmonic transition-state theory. Each takes its method's energies, and r²SCAN+rVV10's quantum vibrations of the atoms that the zero-point terms cover, with those under 50 cm⁻¹ raised to that. The spread is that of the methods with dispersion. It isn't the whole error, since tunnelling, other paths, anharmonic motion and the other atoms' entropy are left out. None is given where a barrier is too low for the theory, or from a molecule that the method binds by under 3kT. They haven't been checked against measurements, and aren't rates of growth or etching.", "tables": [{"of": "From the surface before the step over the saddle.", "rates": [{"celsius": 100, "log10_per_second": {"r²SCAN+rVV10": -0.4, "CCSD(T) on a cluster": -3.3, "HSE06-D3(BJ)": -1.4, "rev-vdW-DF2": -0.3, "RPBE": -1.2, "ωB97M-V on a cluster": -3.2}, "spread_in_decades": 3.0}, {"celsius": 200, "log10_per_second": {"r²SCAN+rVV10": 2.3, "CCSD(T) on a cluster": 0.0, "HSE06-D3(BJ)": 1.6, "rev-vdW-DF2": 2.4, "RPBE": 1.7, "ωB97M-V on a cluster": 0.1}, "spread_in_decades": 2.4}, {"celsius": 300, "log10_per_second": {"r²SCAN+rVV10": 4.1, "CCSD(T) on a cluster": 2.2, "HSE06-D3(BJ)": 3.5, "rev-vdW-DF2": 4.2, "RPBE": 3.5, "ωB97M-V on a cluster": 2.3}, "spread_in_decades": 2.0}, {"celsius": 400, "log10_per_second": {"r²SCAN+rVV10": 5.3, "CCSD(T) on a cluster": 3.7, "HSE06-D3(BJ)": 4.8, "rev-vdW-DF2": 5.4, "RPBE": 4.9, "ωB97M-V on a cluster": 3.8}, "spread_in_decades": 1.7}]}, {"of": "Backwards from the path's end over the saddle. The molecule can desorb instead, so this doesn't rank gases by how readily they react.", "rates": [{"celsius": 100, "log10_per_second": {"r²SCAN+rVV10": -6.3, "CCSD(T) on a cluster": -9.3, "HSE06-D3(BJ)": -6.7, "rev-vdW-DF2": -6.3, "RPBE": null, "ωB97M-V on a cluster": -8.5}, "spread_in_decades": 3.0}, {"celsius": 200, "log10_per_second": {"r²SCAN+rVV10": -2.8, "CCSD(T) on a cluster": -5.1, "HSE06-D3(BJ)": -3.0, "rev-vdW-DF2": -2.7, "RPBE": null, "ωB97M-V on a cluster": -4.5}, "spread_in_decades": 2.4}, {"celsius": 300, "log10_per_second": {"r²SCAN+rVV10": -0.4, "CCSD(T) on a cluster": -2.4, "HSE06-D3(BJ)": -0.6, "rev-vdW-DF2": null, "RPBE": null, "ωB97M-V on a cluster": -1.9}}, {"celsius": 400, "log10_per_second": {"r²SCAN+rVV10": 1.2, "CCSD(T) on a cluster": null, "HSE06-D3(BJ)": null, "rev-vdW-DF2": null, "RPBE": null, "ωB97M-V on a cluster": 0.0}}]}]}, "notes": ["A separate search over sites and conformers found no product of this equation alone that lies more than 0.05 eV below this path's.", "HSE06-D3(BJ)'s exact exchange is on VASP's coarser grid (PRECFOCK = Fast). "], "states": {"about": "All of these are r²SCAN+rVV10's, unless a key names another method. An atom's number is its place in the cell, and a bonded neighbour is any atom within about 1.3 times the sum of the covalent radii, which at a saddle can be a mere contact. Energies count from the surface before the step, with any arriving gas far away. An imaginary wavenumber is from DFT's curvature along a direction that the optimiser's model gave, so its size is roughly a lower limit. Stiff vibrations are the harmonic ones above 1300 cm⁻¹, of the atoms around the reacting bonds alone. A slab's gap and edges are those of the whole thin slab at its k-points, surface states and underside included, so they aren't the material's own. Those points omit Γ, so they can overstate even the slab's gap, and serve only to compare states. Where a molecule has no bound empty level, its LUMO is a state of its box. The dipole is the whole cell's, and is positive where its positive end is on top. Bader's charges are left out where their basins were doubtful, and on a slab with covalent bonds between like atoms, where their signs can mislead. Hirshfeld's are on another scale, and are usually several times smaller. ", "in_order": [{"state": "the surface before the step", "is": "a minimum", "energy_eV": 0.0, "lengths_Å": {"H74–C85": 3.33, "O73–H74": 0.97, "Ga84–C85": 1.95}, "bonded_neighbours_Å": {"O73": "H74 0.97, Si49 1.71, Ga84 2.27", "H74": "O73 0.97", "Ga84": "O83 1.87, O73 2.27, C89 1.95, C85 1.95", "C85": "H86 1.09, H87 1.09, H88 1.09, Ga84 1.95"}, "hirshfeld_charges_e": {"O73": -0.23, "H74": 0.18, "Ga84": 0.47, "C85": -0.24}, "gap_eV": {"r²SCAN+rVV10": 1.52, "HSE06-D3(BJ)": 1.96}, "band_edges_from_the_vacuum_eV": {"r²SCAN+rVV10": {"highest_filled": -4.84, "lowest_empty": -3.32}, "HSE06-D3(BJ)": {"highest_filled": -5.13, "lowest_empty": -3.16}}, "dipole_e_Å": 0.27}, {"state": "the path's start", "is": "a minimum", "energy_eV": 0.0, "lengths_Å": {"H74–C85": 3.35, "O73–H74": 0.97, "Ga84–C85": 1.95}}, {"state": "the saddle", "is": "a saddle", "energy_eV": 1.07, "lengths_Å": {"H74–C85": 1.42, "O73–H74": 1.24, "Ga84–C85": 2.15}, "angles_deg": {"O73–H74–C85": 159, "Ga84–C85–H74": 58}, "imaginary_wavenumber_per_cm": 1312, "bonded_neighbours_Å": {"O73": "H74 1.24, Si49 1.67, Ga84 2.01", "H74": "O73 1.24, Ga84 1.85", "Ga84": "O83 1.82, O73 2.01, H74 1.85, C89 1.93, C85 2.15", "C85": "H86 1.09, H88 1.10, H87 1.10, Ga84 2.15"}, "hirshfeld_charges_e": {"O73": -0.29, "H74": 0.08, "Ga84": 0.52, "C85": -0.2}, "gap_eV": {"r²SCAN+rVV10": 1.52, "HSE06-D3(BJ)": 1.97}, "dipole_e_Å": 0.43}, {"state": "the path's end", "is": "a minimum", "energy_eV": -0.32, "lengths_Å": {"H74–C85": 1.09, "O73–H74": 2.69, "Ga84–C85": 3.02}, "bonded_neighbours_Å": {"O73": "Si49 1.65, Ga84 1.80", "H74": "C85 1.09", "Ga84": "O73 1.80, O83 1.81, C89 1.92", "C85": "H86 1.09, H87 1.09, H88 1.09, H74 1.09"}, "hirshfeld_charges_e": {"O73": -0.36, "H74": 0.04, "Ga84": 0.57, "C85": -0.16}, "gap_eV": {"r²SCAN+rVV10": 1.51, "HSE06-D3(BJ)": 1.96}, "dipole_e_Å": 0.46}, {"state": "the surface after the step", "is": "a minimum", "stiff_vibrations_per_cm": [1440, 1440, 3042, 3128, 3150], "bonded_neighbours_Å": {"O73": "Si49 1.65, Ga84 1.80", "Ga84": "O73 1.80, O83 1.81, C89 1.92"}, "hirshfeld_charges_e": {"O73": -0.36, "Ga84": 0.58}, "gap_eV": {"r²SCAN+rVV10": 1.51, "HSE06-D3(BJ)": 1.96}, "band_edges_from_the_vacuum_eV": {"r²SCAN+rVV10": {"highest_filled": -4.61, "lowest_empty": -3.09}, "HSE06-D3(BJ)": {"highest_filled": -4.89, "lowest_empty": -2.93}}, "dipole_e_Å": 0.41}, {"state": "the leaving gas", "is": "a molecule of CH₄", "lengths_Å": {"H74–C85": 1.09}, "bonded_neighbours_Å": {"H74": "C85 1.09", "C85": "H87 1.09, H74 1.09, H86 1.09, H88 1.09"}, "hirshfeld_charges_e": {"H74": 0.04, "C85": -0.16}, "homo_lumo_gap_eV": {"r²SCAN+rVV10": 9.67, "HSE06-D3(BJ)": 10.15}}]}, "structures": {"about": "Positions in Å of the reacting groups and the atoms that hold them, with the vacuum along +z. The slab is periodic in its plane, so two bonded atoms may be printed a cell apart. The minima and saddles are r²SCAN+rVV10's.", "the path's start": "Si49 3.18 4.87 14.86; O73 2.52 5.17 16.41; H74 3.02 5.78 16.97; O83 0.21 2.85 16.47; Ga84 1.17 3.89 17.68; C85 2.59 2.83 18.50; H86 3.27 3.43 19.10; H87 3.18 2.33 17.72; H88 2.16 2.05 19.14; C89 0.05 5.35 18.31", "the saddle": "Si49 3.17 4.86 14.93; O73 2.57 5.05 16.48; H74 2.84 4.29 17.42; O83 0.26 2.85 16.48; Ga84 0.99 4.24 17.41; C85 2.64 3.44 18.55; H86 2.75 4.00 19.48; H87 3.62 3.04 18.27; H88 2.04 2.54 18.73; C89 -0.17 5.52 18.28", "the path's end": "Si49 3.13 4.87 14.94; O73 2.48 5.11 16.44; H74 3.27 3.21 18.16; O83 0.29 2.92 16.44; Ga84 1.03 4.38 17.22; C85 2.77 2.53 18.87; H86 2.48 3.08 19.76; H87 3.47 1.75 19.14; H88 1.89 2.07 18.40; C89 0.21 5.18 18.76"}, "run_times": ["search for the lowest product with the learned potential PET-MAD and D3(BJ), 2 runs (92 to 97 atoms): 260 to 369 s each on 16 vCPUs (AMD EPYC).", "first guesses at the step's saddles with the learned potential PET-MAD and D3(BJ), 2 runs (92 to 97 atoms): 229 to 487 s each on 16 vCPUs (AMD EPYC).", "relaxations with a learned potential, and not DFT, 2 runs (87 to 92 atoms): 20 to 28 s each on one shared H100.", "checks of the proposed structures with the learned potential PET-MAD and D3(BJ), 3 runs (92 to 97 atoms): 40 to 111 s each on 8 vCPUs (AMD EPYC).", "search for the step's paths with the learned potential PET-MAD and D3(BJ) (92 atoms): 1,699 s on 16 vCPUs (AMD EPYC).", "searches for saddles and their ends with a learned potential, and not DFT, 3 runs (92 atoms): 10 to 112 s each on one shared H100.", "single points of a molecule or a capped cluster in HSE06-D3(BJ), ωB97M-V, r²SCAN+rVV10, in a triple-zeta basis, in PySCF, 5 runs (5 to 17 atoms): 13 to 132 s each on 8 vCPUs (AMD EPYC, Intel Xeon).", "CCSD(T) of a molecule or a capped cluster in a triple-zeta basis, with MP2 in a quadruple-zeta one, in PySCF, 3 runs (17 atoms): 216 to 344 s each on 16 vCPUs (AMD EPYC).", "CCSD(T) of a molecule or a capped cluster in a triple-zeta basis, with MP2 in a quadruple-zeta one, in PySCF, 2 runs (5 to 12 atoms): 9 to 153 s each on 8 vCPUs (AMD EPYC, Intel Xeon)."]}